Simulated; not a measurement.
{"formula": "HoAsSe", "space_group": "Pnma", "property": "relaxed structure and formation energy", "method": {"name": "r²SCAN", "program": "our DFT code", "known_error": "On compounds of trivalent lanthanides with 4f in the core in our tests, it missed measured volumes by 1.5% and five formation enthalpies by 0.1 eV per atom on average. Its competing phases and elements may have used one too. Put on one zero, their energies agreed within 0.13 meV per atom in nine of ten, but about one magnetic run in fifty ended in another state."}, "notes": ["A learned potential took the relaxation's first steps, and DFT finished it. No distortion of lower symmetry was looked for, except any that an order of spins or orbitals brings, so the crystal may be unstable against one.", "The hull is built from a list of measured and predicted phases of these elements, in the same method. Most of those were relaxed by a learned potential and then loosely by DFT, which in a few left the potential's cell as it was.", "Ho is calculated as trivalent, with its 4f electrons held in the core, so their moment and levels are left out. Its PAW file is pslibrary's, regenerated with an added f projector that was set by agreement with VASP.", "Holding 4f in the core leaves false steps in formation energy from one lanthanide to the next. The energy above the hull mostly cancels these steps. A frozen 4f shell overstates the lanthanides' contraction. In our r²SCAN tests against measured cells, insulators' volumes were typically 2% too large with Pr or Nd and 1 to 2% too small with Dy to Tm, against 0.5% too large with Y, La or Lu."], "caution": "Some of these results are doubtful; see the notes after them.", "values": {"formation_energy_eV_per_atom": -1.66, "energy_above_hull_meV_per_atom": 0, "band_gap_eV": 0.0, "states_at_fermi_level_per_eV_per_atom": 0.008, "unenhanced_sommerfeld_coefficient_mJ_per_K2_per_mol_of_atoms": 0.018, "density_g_per_cm3": 8.03, "volume_Å3_per_atom": 21.97, "magnetic_order_without_4f_moments": "none", "dimensions_of_bonding": 3, "is_polar": false, "nearest_neighbours_Å": {"As–As": 2.56, "Ho–Se": 2.87}, "neighbours": {"Ho": "5 Se (2 at 2.87, 2 at 2.88 and 1 at 3.01 Å) and 4 As (1 at 3.04, 2 at 3.14 and 1 at 3.15 Å)", "As": "4 As (2 at 2.56 and 2 at 2.96 Å, the nearest two 98° apart) and 4 Ho (1 at 3.04, 2 at 3.14 and 1 at 3.15 Å)", "Se": "5 Ho (2 at 2.87, 2 at 2.88 and 1 at 3.01 Å)"}, "shortest_distances_of_other_pairs_Å": {"Ho–Ho": 3.88}, "lowest_mixture_of_other_formulas": [{"formula": "Ho2Se3", "space_group": "Fddd", "share_of_atoms": 0.556, "formation_energy_eV_per_atom": -2.196, "structure_is_from": "the Materials Project"}, {"formula": "HoAs", "space_group": "Fm-3m", "share_of_atoms": 0.222, "formation_energy_eV_per_atom": -1.811, "structure_is_from": "the Materials Project"}, {"formula": "As", "share_of_atoms": 0.222}], "energy_above_that_mixture_meV_per_atom": -37}, "structure": {"cell": {"a": 17.392, "b": 3.876, "c": 3.91}, "sites": [["Ho", "4c", 0.1397, 0.25, 0.2356], ["As", "4c", 0.0017, 0.25, 0.7141], ["Se", "4c", 0.3125, 0.25, 0.2377]], "relaxed_in": "r²SCAN", "before_relaxation": {"source": "a calculated one from the Materials Project", "space_group": "Pnma", "cell": {"a": 17.401, "b": 3.879, "c": 3.928}, "sites": [["Ho", "4c", 0.1399, 0.25, 0.2311], ["As", "4c", 0.0021, 0.25, 0.7091], ["Se", "4c", 0.3125, 0.25, 0.2339]]}}, "notes_on_the_results": {"notes": ["The states at the Fermi level are averaged over about 0.1 eV. The mesh of k-points doesn't resolve so few, so they and the Sommerfeld coefficient are only rough.", "Through its 4 As and 5 Se, Ho shares faces with 4 Ho, edges with 8 Ho, and corners with 4 Ho.", "The formation energy is relative to hcp Ho (taken without spin, though weak 5d moments would lower that metal by about 20 meV per atom in r²SCAN with 4f frozen), black As (not its usual form) and trigonal Se.", "Only estimates put some other structures of this formula higher, so one may still be lower. They rest partly on a stored DFT result in VASP's r²SCAN, shifted by a fit to the scale of our DFT code's r²SCAN, and partly on a structure that a learned potential relaxed, and DFT didn't. The nearest are in space groups P4/nmm and Cmce, and are estimated to lie about 5 and 5 meV per atom higher.", "The relaxed crystal is itself among the listed phases, one from the Materials Project, and the Materials Project or the COD lists a sample in its space group.", "No moments survive from a start with parallel spins.", "Any gap is under 0.05 eV, as the valence and conduction bands touch or nearly do.", "Its bands, in r²SCAN, touch or overlap only slightly, and that functional can close a real gap."]}, "run_times": {"relaxation_and_ground_state": ["Our DFT code, r²SCAN single point, 5 runs (12 atoms): from 10 s (50 k-points, spin-polarised, light settings) to 21 s (192 k-points) on 4 vCPUs, summing to 66 s.", "Our DFT code, r²SCAN relaxation (12 atoms, 72 k-points, 7 steps): 32 s on 4 vCPUs (Intel Xeon 6975P-C).", "Our DFT code, r²SCAN single point with band energies, 4 runs (12 atoms, 80 k-points): from 16 s (bands at 64 k-points) to 50 s (bands at 98 k-points) on 4 vCPUs, summing to 1.9 min.", "Our DFT code, r²SCAN single point with band energies, 2 runs (12 atoms, 80 k-points): 6 s (bands at 33 k-points) and 20 s (bands at 531 k-points) on 16 vCPUs (AMD EPYC).", "Together these used 21 vCPU-minutes."]}}